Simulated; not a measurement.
{"formula": "K2LiPdF6", "space_group": "I4/mmm", "property": "refractive index and optical absorption", "method": {"name": "r²SCAN by independent particles, moved to HSE06's gap, without excitons, local fields, phonons or spin–orbit coupling", "program": "dft", "known_error": "We have no test on magnets, and in our tests on 54 other crystals with direct gaps over 1.2 eV, it missed the refractive index measured below the gap by 3% on average."}, "notes": ["The onsets share the error of HSE06's gap. In our one test on a magnet of a 4d or 5d metal HSE06's gap was about 2 eV wider than the measured one, and in 44 magnetic insulators of 3d metals it missed by 0.7 eV on average.", "The remaining notes are on the crystal's structure and ground state.", "r²SCAN can choose the wrong magnetic order, or give one to a crystal that really has none."], "caution": "Some of these results are doubtful; see the notes after them.", "values": {"refractive_index_at_long_wavelengths": 1.6, "electronic_permittivity": 2.55, "refractive_index_at_589_nm": 1.63, "refractive_index_at_589_nm_by_polarisation": {"across c": 1.64, "along c": 1.61}, "birefringence_at_long_wavelengths": 0.032, "birefringence_at_589_nm": 0.027, "abbe_number": null, "onset_of_direct_absorption_at_1_per_μm_eV": 3.3, "onset_above_band_gap_eV": 0.61, "onset_of_direct_absorption_at_10_per_μm_eV": 3.45, "direct_absorption_at_589_nm_per_μm": 0, "efficiency_of_an_ideal_solar_cell_0.5_μm_thick_by_direct_absorption_percent": 1.6}, "structure": {"cell": {"a": 5.669, "c": 8.27}, "sites": [["K", "4d", 0, 0.5, 0.25], ["Li", "2a", 0, 0, 0], ["Pd", "2b", 0, 0, 0.5], ["F", "4e", 0, 0, 0.2376], ["F", "8h", 0.2555, 0.2555, 0]], "relaxed_in": "r²SCAN", "starting_structure": "a calculated one from the Materials Project"}, "ground_state": {"method": "r²SCAN", "program": "dft", "energy_above_hull_meV_per_atom": 4, "magnetic_order": "antiferromagnetic"}, "notes_on_the_results": {"notes": ["Every transition is moved up by 1.73 eV, which makes the least direct gap 2.69 eV, as in HSE06. That is also its band gap.", "The transition across r²SCAN's least direct gap is forbidden or nearly so: its Kane energy 2|p|²/m is under 0.01 eV. No transition at that point up to 3.0 eV higher has a mean Kane energy of 1 eV.", "Direct absorption that is under 1 per μm, but can still matter in a thick piece, begins at the least direct gap of 2.69 eV.", "The polarisations' onsets lie close together: their spread, from where one reaches 1 per μm to where all do, is 0.05 eV.", "Up to 10 eV, the mean ε₂, smoothed by 0.1 eV, has peaks of 0.85 at 3.5 eV, 0.70 at 5.5 eV, 3.0 at 6.3 eV and 3.7 at 7.8 eV.", "The mean index rises by 0.0279 from 656 to 486 nm, for an Abbe number of 22.6, which doesn't count, since the crystal absorbs at or near those wavelengths.", "Sunlight (AM1.5G) offers 4.1 mA/cm² above the band gap of 2.69 eV, of which a film 500 nm thick on a mirror, with no reflection at its front, absorbs 0.7. With only the radiative loss of a perfect absorber with that gap, a film's efficiency would be 1.6%. That is as uncertain as the absorption near the edge.", "The shift exceeds the gap that it corrects, so the strength of the absorption near the edge is uncertain. Where that absorption is strong, the index is uncertain too, even at long wavelengths. In a magnet one shift for all transitions is crude, and those within an ion's own shell, which colour many such crystals, are missing.", "The remaining notes are on the crystal's structure and ground state.", "Learned potentials relaxed some other structures of this formula and put them higher, and DFT didn't calculate them, so one may still be lower.", "Without a U, the gap in r²SCAN of a compound with moments on an open d shell can be several times too narrow."]}, "run_times": {"this_property": ["HSE06 single point (20 atoms, 32 k-points, spin-polarised): 21 s on 16 vCPUs (Intel Xeon).", "r²SCAN single point with independent-particle optics (20 atoms, 150 k-points, 75-point k-mesh for the optics, 150 bands, k·p interpolation between the k-points, spin-polarised): 23 s on 16 vCPUs (AMD EPYC).", "r²SCAN single point with independent-particle optics (20 atoms, 150 k-points, 1 k-point for the optics, 36 empty bands, spin-polarised): 21 s on 16 vCPUs (Intel Xeon).", "Together these used 17 vCPU-minutes."]}}